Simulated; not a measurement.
{"step": "H2* → 2 H*", "covered_by": "dmbd*, 3 in the cell, or 1.8 a nm²", "abbreviations": {"dmbd": "2,3-dimethylbutadiene, C6H10"}, "face": "Ru(10-15)", "about": "Part of a network of reactions for the thermal atomic layer deposition of Ru on itself. The slab was cut from the crystal at rev-vdW-DF2's lattice (a = 2.711, c = 4.276 Å), and is 7.2 Å thick, with its lowest 50% of atoms held. It has narrow (0001) terraces, between steps of both close-packed sorts. In rev-vdW-DF2's tests of this slab with Cl, CO and an adatom, a finer k-mesh than the energies' moved an energy of adsorption by up to 0.01 eV (0.6%), a wider cell (where the site was the same) by 0.01 eV (0.6%), and more held layers by 0.13 eV (7.0%), where the percentages are of those energies' mean size.", "method": "Plane-wave PAW DFT in our DFT code. rev-vdW-DF2 made the structures and vibrations, from starts that learned potentials proposed, and r²SCAN+rVV10, optB88-vdW and RPBE are single points on those structures. optB88-vdW is close kin to rev-vdW-DF2, so their agreement shows little. RPBE has no dispersion, so it binds large fragments too weakly, to the slab and to each other. A star marks what is adsorbed. Energies are electronic, with no zero-point energy unless they say so. PET-MAD ran with D3 dispersion. The slab is Ru100, with its lowest 50 atoms held, in a cell of 1.69 nm² by 25 Å, with a dipole correction. Its k-mesh is 2×2 shifted for structures and 2×2 shifted for energies, which are extrapolated from a Gaussian smearing of 0.2 eV. Each energy had a search for lower electronic states. rev-vdW-DF2's also tested for a magnet, and the other methods have spin only where it found one. In a bond or a structure the slab's atoms are marked (s) and the layer's (l), and z is from the slab's highest atom under the layer alone. Atoms count as bonded within 1.22 times the sum of their covalent radii plus 0.1 Å, and hollows of different stacking aren't told apart. Wavenumbers are with the slab held still, so by the reduced mass the stretch of a bond to one of its atoms is too low, by up to about half where that atom is much the lighter. The layer is held still too, so the stretch of a heavy atom's bond to one of its light atoms can be several times too low. The layer's copies are spectators, and whatever the equation names is added to them. Every structure has that same count, which stay whole on the slab but are arranged anew, and its energy is taken against the layer alone, as its own search arranged it, which needn't be the lowest way. What is added can squeeze the spectators into the rest of a small cell, which can cost more than on a wide face at this coverage. Only a metal atom that is added, bare or in a complex, may bond to spectators, and not if one of its ligands is their like. Any other bond to one counts as another species, and so as another step. Whether such a layer would form, or last at a process's temperature, isn't tested here. Each reactant and product is at its lowest found, in a cell of its own with the whole layer. But H2* was sought by landing the free molecule, so a lower form may lie behind a barrier. A path may pass through such a form, and the values still count from the given one.", "the_layer_alone_in_rev-vdW-DF2": {"copies_by_their_bonds": {"C to 1 Ru (×2); C to 2 Ru (×2)": 1, "C to 1 Ru (×4)": 1, "C to 1 Ru (×3); C to 2 Ru": 1}}, "search": "The learned potential PET-MAD began 18 scans and 40 guesses with the bonds half made, tried tops in 64 further arrangements of the spectators, and refined the lowest. DFT tried 2 of its lowest paths, and a lower one may exist. Moves between sites, of the spectators too, are taken to be faster than the step.", "known_errors": ["Against 15 barriers of small molecules on Ru, Rh, Ir and NiAl, derived from measurements (three are those of functionals that match molecular beams, one of them RPBE), the mean absolute error was 0.41 eV (46% of the mean size) in rev-vdW-DF2, 0.50 (55%) in r²SCAN+rVV10, 0.35 (39%) in optB88-vdW and 0.16 (18%) in RPBE. On average rev-vdW-DF2 put the 7 from the gas 0.56 eV (77%) too low, the 5 splittings on the surface 0.29 eV (31%) too low and the 3 recombinations 0.28 eV (22%) too high. In rev-vdW-DF2, 29 differences between them of over 0.2 eV (0.87 on average) were 58% off, and 86% had the right sign. So rev-vdW-DF2 missed our pass mark (0.2 eV and 25%, with differences under 50% off and 85% right in sign). RPBE met it. Trends between faces are barely tested. No measured case had a halogen, a precursor or a large ligand, or was on Mo or a silicide.", "That check is of clean faces. Among spectators only two values were checked, water's binding among O on Ru and CO's barrier to burning among O on Rh (with 0.44 of a layer, against the measured 0.5), and the mean absolute error was 0.18 eV (20% of the mean size) in rev-vdW-DF2, 0.33 (37%) in r²SCAN+rVV10, 0.18 (21%) in optB88-vdW and 0.27 (30%) in RPBE. These are too few for a pass.", "A lower arrangement may exist. A fragment that is no step's reactant has seldom had such a start.", "Of 161 random states and tops on covered faces, a search twice as long from another seed found one lower by over 0.1 eV for 29 (18%), by 1.12 eV at most, and only a higher one for 25. It found one for 1 of the 2 that had none.", "In 14 random cases with no spin in the narrower cells, VASP's r²SCAN+rVV10 gave the saddles' heights over their two ends within 0.008 eV of this program's on average (1.0% of their mean size), and 0.04 eV at worst."], "outcome": "In DFT a rough band between a minimum of the reactants and one of the products showed no saddle above both, so the top is the highest minimum on it.", "top_above_the_reactants_eV": {"covered": {"rev-vdW-DF2": 0.0, "r²SCAN+rVV10": 0.0, "optB88-vdW": 0.0, "RPBE": 0.0, "range": "0.00 eV, of values near zero (0.00 eV without RPBE)"}, "clean": {"rev-vdW-DF2": 0.11, "r²SCAN+rVV10": 0.07, "optB88-vdW": 0.12, "RPBE": 0.13}}, "top_above_the_free_molecule_eV": {"covered": {"rev-vdW-DF2": -0.55, "r²SCAN+rVV10": -0.71, "optB88-vdW": -0.48, "RPBE": -0.33, "range": "0.38 eV, 73% of their mean size (0.23 eV without RPBE)", "signs": "agree"}, "clean": {"rev-vdW-DF2": -0.5, "r²SCAN+rVV10": -0.69, "optB88-vdW": -0.42, "RPBE": -0.28}}, "top_above_the_products_eV": {"covered": {"rev-vdW-DF2": 0.76, "r²SCAN+rVV10": 0.84, "optB88-vdW": 0.71, "RPBE": 0.69, "range": "0.15 eV, 20% of their mean size (0.13 eV without RPBE)"}, "clean": {"rev-vdW-DF2": 0.78, "r²SCAN+rVV10": 0.82, "optB88-vdW": 0.79, "RPBE": 0.77}}, "reaction_energy_eV": {"covered": {"rev-vdW-DF2": -0.76, "r²SCAN+rVV10": -0.84, "optB88-vdW": -0.71, "RPBE": -0.69, "range": "0.15 eV, 20% of their mean size (0.13 eV without RPBE)", "signs": "agree"}, "clean": {"rev-vdW-DF2": -0.68, "r²SCAN+rVV10": -0.75, "optB88-vdW": -0.67, "RPBE": -0.64}}, "rise_of_the_top_from_the_clean_face_eV": {"rev-vdW-DF2": -0.04, "r²SCAN+rVV10": -0.01, "optB88-vdW": -0.05, "RPBE": -0.05, "range": "0.04 eV, of values near zero (0.04 eV without RPBE)", "signs": "too near zero to tell"}, "entrance": "PET-MAD pressed the molecule through the layer onto the slab and lifted it off in several ways, and DFT relaxed only the highest point of the lowest one or two, with the height of its centre held and springs that keep its bonds from stretching far, which can raise it. A point whose layer then moved by over 0.8 Å is passed over, so the easiest way in may be lower. It lay 4.7 Å from the slab, and at -0.02 eV against the free molecule in rev-vdW-DF2. So no clear barrier over the gas was seen, but the potential may hide one further in. The layer moved by up to 0.3 Å in that relaxation, so a point further in may lie higher.", "rates": {"about": "By transition-state theory, at kT/h over the highest in free energy of the top and the two sides, with no tunnelling, diffusion or count of equivalent paths. Where two fragments meet, a constant is per site, and is to be multiplied by both coverages. The adsorbate's atoms vibrate harmonically on a rigid slab, with imaginary modes and those under 50 cm⁻¹ raised to that, which understates the entropy of what is loosely bound. They leave out the layer's own vibrations and the entropy of its arrangements.", "°C": [200, 300, 400], "forward": {"rev-vdW-DF2_zero_point_change_to_the_top_eV": 0.0, "rev-vdW-DF2_prefactor_over_the_top_at_300_°C_per_s": "1.2e+13", "log10_rate_constant_per_s": {"rev-vdW-DF2": [13.0, 13.1, 13.1], "r²SCAN+rVV10": [13.0, 13.1, 13.1], "optB88-vdW": [13.0, 13.1, 13.1], "RPBE": [13.0, 13.1, 13.1], "range": [0.0, 0.0, 0.0], "range_without_RPBE": [0.0, 0.0, 0.0]}}, "backward": {"rev-vdW-DF2_zero_point_change_to_the_top_eV": 0.01, "rev-vdW-DF2_prefactor_over_the_top_at_300_°C_per_s": "4.9e+13", "log10_rate_constant_per_s": {"rev-vdW-DF2": [5.3, 6.9, 8.0], "r²SCAN+rVV10": [4.4, 6.1, 7.4], "optB88-vdW": [5.9, 7.3, 8.4], "RPBE": [6.0, 7.5, 8.5], "range": [1.6, 1.4, 1.1], "range_without_RPBE": [1.5, 1.2, 1.0]}}, "from_the_gas": {"about": "Of an ideal gas that is trapped at every collision, and then either leaves or takes this step, on 15 sites a nm². It assumes a free way to where the path begins, which may be a ready hole in the layer, so the real chance may be orders of magnitude lower.", "collisions_per_site_and_s_at_10_Pa": [57000.0, 52000.0, 48000.0], "log10_chance_per_collision_if_the_way_in_is_free": {"rev-vdW-DF2": [0.0, 0.0, 0.0], "r²SCAN+rVV10": [0.0, 0.0, 0.0], "optB88-vdW": [0.0, 0.0, 0.0], "RPBE": [0.0, 0.0, 0.0], "range": [0.0, 0.0, 0.0], "range_without_RPBE": [0.0, 0.0, 0.0]}}}, "in_rev-vdW-DF2": {"apart": {"H2*": "H to 1 Ru (×2)", "H*": "H to 3 Ru"}, "along_the_path": {"before": {"eV_against_the_top_on_the_structures_mesh": 0.0, "parting_H1–H2_Å": 0.96, "bonded": "H to 1 Ru (×2)"}, "top": {"eV_against_the_top_on_the_structures_mesh": 0.0, "parting_H1–H2_Å": 0.96, "bonded": "H to 1 Ru (×2)"}, "after": {"eV_against_the_top_on_the_structures_mesh": -0.62, "parting_H1–H2_Å": 2.7, "bonded": "H to 2 Ru (×2)"}}, "at_the_top": {"bonds_to_the_slab_Å": {"H1–Ru(s)": [1.73], "H2–Ru(s)": [1.73]}, "own_bonds_Å": {"H1–H2": 0.96}, "bader_charge_e": -0.12, "bader_charges_e": {"H1": -0.06, "H2": -0.07}, "work_function_eV": {"the_layer_alone": 3.95, "with_it": 3.92}, "wavenumbers_cm-1": "169 252 459 698 1725 2053", "to_the_nearest_spectators_Å": ["H2–H(l) 3.12", "H2–H(l) 3.47", "H2–H(l) 4.00"], "structure_Å": "H1 0.00 0.00 1.57; H2 0.52 -0.80 1.65; Ru(s) 0.06 -0.70 -0.01; H(l) 2.03 -3.47 2.17; H(l) 3.82 0.28 1.63; H(l) -2.78 -2.98 2.23"}}, "notes": ["Some of the clean face's values are from a cell of another width."], "doubts": ["Some of these results are doubtful; see the notes after them."], "notes_on_the_results": {"doubts": ["In rev-vdW-DF2 2 of 5 starts of H2* didn't stay as they were. The lowest of those became 2 H*, 0.66 eV below the given state, which may be short-lived.", "On PET-MAD 22 of 56 starts of H2* broke up, so it may split where it reaches the slab, as most of those starts put it in a ready hole in the layer. Its state is only the lowest that stayed whole.", "On PET-MAD 29 of 40 starts of H2* on the clean face broke up, so it may split as it lands. Its state is only the lowest that stayed whole.", "Another path has a saddle in rev-vdW-DF2, at +0.17 eV from this top."]}, "run_times": ["a search for a fragment's layers with the learned potential PET-MAD (180 atoms): 2,942 s on 16 vCPUs (AMD EPYC).", "anneals by molecular dynamics, and relaxations with a learned potential, and not DFT (148 atoms): 92 s on one shared H100.", "relaxations with a learned potential, and not DFT (148 atoms): 2 s on one shared H100.", "rev-vdW-DF2 relaxation of a slab in our DFT code, 4 runs (148 atoms): 265 to 962 s each on 16 vCPUs (AMD EPYC).", "rev-vdW-DF2 single point on a slab in our DFT code, with a search for lower electronic states, 3 runs (148 to 150 atoms): 133 to 824 s each on 16 vCPUs (AMD EPYC, Intel Xeon).", "a search for a fragment's poses with the learned potential PET-MAD (102 atoms): 306 s on 16 vCPUs (AMD EPYC).", "a search for a step's saddles with the learned potential PET-MAD, 2 runs (102 to 150 atoms): 1,386 to 2,301 s each on 16 vCPUs (AMD EPYC, Intel Xeon).", "a search for a fragment's poses among spectators with the learned potential PET-MAD (150 atoms): 1,829 s on 16 vCPUs (Intel Xeon).", "rev-vdW-DF2 search for a saddle and its ends in our DFT code, with the learned potential PET-MAD choosing the steps (150 atoms): 3,306 s on 16 vCPUs (AMD EPYC).", "r²SCAN+rVV10 single point on a slab in our DFT code, with a search for lower electronic states, 2 runs (148 to 150 atoms): 391 to 454 s each on 16 vCPUs (AMD EPYC).", "optB88-vdW single point on a slab in our DFT code, with a search for lower electronic states, 2 runs (148 to 150 atoms): 111 to 179 s each on 16 vCPUs (AMD EPYC, Intel Xeon).", "RPBE single point on a slab in our DFT code, with a search for lower electronic states, 2 runs (148 to 150 atoms): 90 to 91 s each on 16 vCPUs (AMD EPYC).", "rev-vdW-DF2 force constants of an adsorbate by finite differences in our DFT code (150 atoms): 501 s on 16 vCPUs (AMD EPYC)."]}